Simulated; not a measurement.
{"formula": "LiHCO3", "space_group": "P-1", "property": "relaxed structure and formation energy", "method": {"name": "r²SCAN+rVV10", "program": "our DFT code", "known_error": "On molecular and organic crystals with hydrogen in our tests, none with a Hubbard U, it put 14 formation energies 0.1 eV per atom below their measured enthalpies, and made volumes 5% too small, on average. Its competing phases and elements may have used any of our builds. Put on one zero, their energies agreed within 0.13 meV per atom in nine of ten, but about one magnetic run in fifty ended in another state."}, "notes": ["The hull is built from a list of measured and predicted phases of these elements, in the same method. Most of those were relaxed by a learned potential and then loosely by DFT, which in a few left the potential's cell as it was.", "A label such as O1 counts that element's sites, in the structure's order.", "The formation energy is relative to bcc Li, H₂ molecules, graphite and O₂ molecules.", "Our list of phases has no other structure of this formula, so none was compared.", "The gap in r²SCAN+rVV10 is typically 20 to 30% too narrow, by our tests."], "structure": {"cell": {"a": 3.222, "b": 5.346, "c": 7.296, "alpha": 111.29, "beta": 102.99, "gamma": 81.61}, "sites": [["Li", "2i", 0.1818, 0.1871, 0.3638], ["H", "2i", 0.0901, 0.7107, 0.0356], ["C", "2i", 0.1608, 0.6424, 0.2872], ["O", "2i", 0.1822, 0.8038, 0.1859], ["O", "2i", 0.0487, 0.4061, 0.1919], ["O", "2i", 0.2544, 0.7431, 0.4746]], "relaxed_in": "r²SCAN+rVV10", "before_relaxation": {"source": "a guess, made by putting other elements into another crystal's structure, and relaxing or resizing it with learned potentials", "space_group": "P-1", "cell": {"a": 3.284, "b": 5.473, "c": 7.118, "alpha": 109.57, "beta": 96.13, "gamma": 90.79}, "sites": [["Li", "2i", 0.2032, 0.1897, 0.3623], ["H", "2i", 0.0262, 0.7203, 0.0402], ["C", "2i", 0.1709, 0.6435, 0.2872], ["O", "2i", 0.1146, 0.8133, 0.1882], ["O", "2i", 0.1297, 0.404, 0.1895], ["O", "2i", 0.2596, 0.7415, 0.4742]]}}, "values": {"formation_energy_eV_per_atom": -1.654, "energy_above_hull_meV_per_atom": 0, "cohesive_energy_eV_per_atom": 5.02, "band_gap_eV": 6.02, "gap_is_direct": false, "least_direct_gap_eV": 6.21, "density_g_per_cm3": 1.98, "volume_Å3_per_atom": 9.49, "magnetic_order": "none", "dimensions_of_bonding": 2, "is_polar": false, "nearest_neighbours_Å": {"H–O": 1.02, "C–O": 1.26, "Li–O": 1.94}, "neighbours": {"Li": "4 O (2 at 1.94, 1 at 1.95 and 1 at 1.99 Å) [LiO₄ tetrahedron]", "H": "1 O at 1.02 Å, facing 1 O at 1.53 Å (O–H···O 175°)", "C": "3 O (2 at 1.26 and 1 at 1.34 Å)", "O1": "1 H at 1.02 Å, 1 C at 1.34 Å and 1 Li at 1.99 Å", "O2": "1 C at 1.26 Å and 1 Li at 1.95 Å", "O3": "1 C at 1.26 Å and 2 Li at 1.94 Å"}, "shortest_distances_of_other_pairs_Å": {"Li–Li": 3.22}, "lowest_mixture_of_other_formulas": [{"formula": "Li2CO3", "space_group": "C2/c", "share_of_atoms": 0.5, "formation_energy_eV_per_atom": -2.05, "structure_is_from": "the Materials Project"}, {"formula": "CO2", "space_group": "Pa-3", "share_of_atoms": 0.25, "formation_energy_eV_per_atom": -1.384, "structure_is_from": "the Materials Project"}, {"formula": "H2O", "space_group": "R-3", "share_of_atoms": 0.25, "formation_energy_eV_per_atom": -1.067, "structure_is_from": "the Materials Project"}], "energy_above_that_mixture_meV_per_atom": -16}, "repeats": [{"of": "relaxation and ground state", "report": ["VASP relaxed LiHCO₃ again in r²SCAN+rVV10, from our DFT code's structure but with its own starting spins, with VASP's own PAW files and energies of the elements. Our DFT code's values are in brackets.", "It has space group P-1, with a = 3.228 Å (3.222 Å), b = 5.341 Å (5.346 Å), c = 7.298 Å (7.296 Å), α = 111.32° (111.29°), β = 102.88° (102.99°), γ = 81.75° (81.61°), and no atom shifted by more than 0.008 Å within the cell.", "Formation energy: −1.654 eV per atom (−1.654).", "Volume: 9.50 Å³ per atom (9.49).", "Gap: 6.00 eV (6.02)."], "run_times": {"this_calculation": ["The learned potential PET-OMat, finite-difference Hessian to precondition DFT's relaxation, 2 runs (12 atoms): 10 to 11 s each on 4 vCPUs (Intel Xeon)."]}}], "notes_on_the_results": {"notes": ["DFT reaches this structure both by itself and after a learned potential has taken the relaxation's first steps. No distortion of lower symmetry was looked for, except any that an order of spins or orbitals brings, so the crystal may be unstable against one.", "Through its 4 O, Li shares corners with 2 Li (Li–O–Li 112°) and 4 C. Through its 3 O, C shares corners with 4 Li.", "The strongest bonds, judged by their lengths, form layers, and the shortest contact between those is H–O at 1.53 Å. Between atoms other than H it is O–O at 2.55 Å.", "No moments survive from a start with parallel spins.", "The band gap is indirect, from the zone-boundary point k = (0, 0, 0.5) to a point near k = (0.48, 0, 0.26). The least direct gap lies at a point near k = (0.43, 0.06, 0.22). Here k is in the reciprocal axes of the conventional cell."]}, "run_times": {"relaxation_and_ground_state": ["The learned potential PET-MAD, first guess at the structure, which DFT may not use (12 atoms): 12 s on 4 vCPUs (AMD EPYC).", "Our DFT code, r²SCAN+rVV10 single point, 2 runs (12 atoms, 84 k-points, spin-polarised): 3 to 6 s each on 16 vCPUs.", "Our DFT code, r²SCAN+rVV10 relaxation, 4 runs (12 atoms): from 6 s (72 k-points, 2 steps) to 13 s (84 k-points, 12 steps) on 16 vCPUs (Intel Xeon), summing to 38 s.", "Our DFT code, r²SCAN+rVV10 single point with band energies, 2 runs (12 atoms, 84 k-points): 3 s (bands at 60 k-points) and 5 s (bands at 294 k-points) on 16 vCPUs (AMD EPYC).", "Our DFT code, r²SCAN+rVV10 single point with band energies (12 atoms, 84 k-points, bands at 30 k-points): 4 s on 4 vCPUs (AMD EPYC).", "Together these used 16 vCPU-minutes."]}}